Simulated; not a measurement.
{"formula": "Be4Si2O7(OH)2", "space_group": "Cmc2_1", "property": "effective masses", "method": {"name": "r²SCAN without spin–orbit coupling or phonons, as the bare bands' conductivity masses, averaged over each edge's carriers at 300 K", "program": "The DFT code and BoltzTraP2 26.3.1", "known_error": "We have no test on bands as narrow as its holes', whose masses depend strongly on the functional, and whose real carriers often hop as small polarons, while in our tests the electrons' masses of 12 semiconductors were 8% off HSE06's."}, "notes": ["A carrier's mass is the harmonic mean over directions.", "The distance to the next band is the least at one k-point, among the states within 0.1 eV of the edge.", "Values are capped at 50 mₑ. A heavier mass is only rough, and the interpolation's noise can make it far too light.", "Coordinates of k are in the reciprocal axes of the conventional cell.", "The remaining notes are on the crystal's structure and ground state.", "The gap in r²SCAN is typically 20 to 30% too narrow, by our tests."], "structure": {"cell": {"a": 8.703, "b": 15.224, "c": 4.564}, "sites": [["Be", "8b", 0.1723, 0.0528, 0], ["Be", "8b", 0.1737, 0.2797, 0.4949], ["H", "4a", 0, 0.1336, 0.7932], ["H", "4a", 0, 0.1997, 0.2804], ["Si", "8b", 0.1749, 0.3859, 0.9966], ["O", "4a", 0, 0.089, 0.9438], ["O", "4a", 0, 0.2439, 0.433], ["O", "4a", 0, 0.4159, 0.9345], ["O", "8b", 0.2065, 0.2905, 0.8448], ["O", "8b", 0.2085, 0.0429, 0.3499], ["O", "8b", 0.2098, 0.3757, 0.345]], "relaxed_in": "r²SCAN", "starting_structure": "a measured one from the Crystallography Open Database"}, "values": {"electron_mass_mₑ": 0.53, "electron_masses_by_direction_mₑ": {"along c": 0.52, "along a": 0.54, "along b": 0.54}, "electron_density_of_states_mass_mₑ": 0.53, "effective_density_of_conduction_states_at_300_K_per_cm3": 9.6e+18, "conduction_bottom_at": "Γ", "distance_to_the_next_conduction_band_eV": 2.01, "hole_mass_mₑ": 4.4, "hole_masses_by_direction_mₑ": {"along a": 2.2, "along c": 4.8, "along b": "over 50"}, "hole_density_of_states_mass_mₑ": 10, "effective_density_of_valence_states_at_300_K_per_cm3": 7.9e+20, "valence_top_at": "near k = (0.5, 0.03, 0.4)", "distance_to_the_next_valence_band_eV": 0.0}, "ground_state": {"method": "r²SCAN", "program": "dft", "energy_above_hull_meV_per_atom": 0, "magnetic_order": "none"}, "notes_on_the_results": {"notes": ["Holes, whose edge lies at a point near k = (0.5, 0.03, 0.4): 2.20 mₑ along a, 4.78 along c and 57 along b, with a harmonic mean of 4.41. Their density-of-states mass, with all bands and valleys, is 9.98 mₑ. At the edge's own wavevector, the next band lies 0.06 eV lower. Among the states within 0.1 eV of the edge, that vertical distance falls to zero."]}, "run_times": {"this_property": ["r²SCAN single point with band energies, 5 runs (34 atoms, 32 k-points): from 11 s (bands at 36 k-points) to 55 s (bands at 320 k-points) on 16 vCPUs (AMD EPYC), summing to 3.3 min.", "r²SCAN single point with band energies (34 atoms, 32 k-points, bands at 1 k-point): 16 s on 4 vCPUs (AMD EPYC).", "BoltzTraP2, band interpolation and Boltzmann transport (34 atoms, 7 bands, 467 irreducible k-points): 7 s on 4 vCPUs (AMD EPYC).", "Together these used 54 vCPU-minutes."]}}